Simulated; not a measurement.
{"material": "amorphous SiO₂/largely crystalline HfO₂ with an oxide layer of 50% B and 50% Sc, at 10.9×10¹⁴ cations/cm²", "family": "thinner and thicker dipole layers between amorphous silica and largely crystalline hafnia", "design": {"dopant": "Sc", "codopant": "B", "share": 50, "cations": 12}, "added_cations_1e14_per_cm2": {"B": 5.44, "Sc": 5.44}, "method": "Learned potentials made this structure. NEP89 quenched the two films, and PET-MAD relaxed them, and then, with every mass set to 25 u, melted the middle of the stack at 5000 K, held it at 3200 K for 4.5 ps, cooled it to 1400 K in 9 ps and then to 100 K, and relaxed it. r²SCAN at 500 eV (PAW, Γ point, dipole correction) then relaxed it for up to 12 steps, towards 0.12 eV/Å. Atoms tagged 0 stayed where the potentials put them, and those tagged 2 moved as one body. The undoped stacks' and crystalline oxides' values were calculated beforehand in the DFT code, with the same PAW files. A threshold shift is the vacuum step of a blank, which is the same stack with a layer of HfO₂, less this stack's. The blank's layer has as many cations as this one. What HSE06 adds to the blank is taken from a blank with eight. No cell was tested for whether bonds still join the silica to the hafnia.", "check_against_measurements": "At this dose the method failed its check. With La, Al and Y, mean shifts from the blank were 0.37 V off, where predicting no shift gives 0.29, though the three came out in the measured order. From the stack with no layer, which wasn't the check's zero, they were 0.20 V off. The measured values were interpolated or scaled from other doses, and the other elements and quantities are unchecked at this one. No measured shift was compared for B. Measured with Sc alone, in other stacks: −0.05 V for a whole film of its oxide, with fixed charge taken out (Adachi et al., ECS Transactions 11(4), 157, 2007).", "limits": "There is no silicon channel, gate metal or fixed charge, and the layer was put at the interface by hand. The potentials have no explicit long-range electrostatics. PET-MAD's energies favour large dipoles more than r²SCAN's do, so it probably exaggerates differences between layers. The slab's free faces can set its gap. The melt's height is fixed by an assumed volume for each oxide, which the added thickness mostly repeats.", "note": "This is one small glass. Its step scatters from glass to glass by 0.6 to 1.2 V, depending on the layer, so only the mean of many is a prediction. A state's shares are as the DFT code divides it among the atoms, and another division would give other shares.", "zero_of_the_shifts": "The blank only adds HfO₂ to HfO₂, which should shift nothing, yet its vacuum step lies 0.41 ± 0.05 V from that of the stack with no layer, for an unknown cause. So the zero of these shifts is unsure by about that much, and those from the blank were mostly more negative than the measured ones. This layer's mean shift is negative from the blank and positive from the stack with no layer, so the calculation doesn't show which way it moves a threshold.", "threshold_shift_of_all_cells_V": {"mean": -0.246, "standard_error": 0.081, "cells": 127, "mean_from_the_stack_with_no_layer": 0.161}, "r2SCAN": {"vacuum_step_hafnia_less_silica_eV": -0.944, "slab_gap_eV": 4.424, "highest_filled_state_shares": {"O": 0.95, "Si": 0.0, "Hf": 0.05, "B": 0.0, "Sc": 0.0}, "lowest_empty_state_shares": {"O": 0.39, "Si": 0.0, "Hf": 0.57, "B": 0.0, "Sc": 0.04}, "threshold_shift_V": -0.712, "largest_force_left_eV_per_angstrom": 0.103, "dopants": {"B": {"effective_coordination_number": 2.94, "oxygen_bond_angstrom": 1.37, "share_of_its_oxygens_on_Si": 0.47, "share_of_its_oxygens_on_Hf": 0.24}, "Sc": {"effective_coordination_number": 5.65, "oxygen_bond_angstrom": 2.119, "share_of_its_oxygens_on_Si": 0.15, "share_of_its_oxygens_on_Hf": 0.7}}, "Si_O_Si_bridges": 40, "oxygens_on_one_Si": 16, "O_O_bonds": 0}, "structure_from_the_learned_potentials": {"cell_angstrom": [10.5, 10.5, 30.0], "elements": "O Si O O Si O O O O O O O Si Si O O Si Si O O Si O O O O O O Si Si O Si Si O Si Si Si O Si O O O Si Si O O O O O Si Si O O Si Si O O O O O O Si O O O O Si O O O O Si O O O O Hf O O Hf O O O O O O O Hf O O O O O O Hf O O O O Hf O O O Hf Hf O O Hf Hf O O O O O O O O Hf O Hf O Hf Hf O Hf O Hf O Hf O Hf Hf O Hf O O Hf O Hf Hf O O Hf O Hf O O B Sc O B B O B Sc O Sc O Sc O Sc B O O O O O O B O O O O O Sc", "tags": "111010100010011100000100100111111011000101011111000100100001010010110010122222112211112221212122112212111122211111121222122221212111212122211211111111111111111111111111111111", "positions_angstrom": [[4.601, 4.125, 10.442], [1.663, 7.573, 11.798], [10.262, 4.352, 10.023], [10.174, 3.996, 5.363], [9.08, 3.87, 15.399], [6.128, 1.006, 5.84], [5.458, 1.634, 10.201], [4.032, 7.667, 8.464], [0.287, 7.834, 7.678], [8.171, 8.088, 8.028], [4.525, 10.006, 13.31], [9.475, 1.37, 5.754], [5.433, 10.312, 6.735], [3.229, 4.097, 9.599], [9.826, 8.608, 10.002], [9.554, 0.141, 11.677], [9.619, 8.668, 8.428], [2.504, 10.096, 6.996], [2.319, 4.42, 5.741], [2.261, 8.677, 6.194], [0.765, 8.012, 6.134], [7.014, 6.984, 10.15], [1.303, 0.606, 6.623], [10.314, 9.224, 5.523], [6.955, 10.48, 12.096], [5.412, 8.695, 6.417], [7.575, 3.194, 5.664], [2.793, 3.456, 17.133], [4.357, 8.792, 12.247], [2.535, 2.664, 10.045], [7.111, 7.293, 11.742], [8.124, 0.901, 11.52], [0.855, 6.138, 11.949], [4.936, 7.294, 7.16], [4.951, 2.754, 11.239], [0.964, 4.804, 11.028], [6.409, 2.52, 7.967], [6.594, 1.3, 9.028], [6.242, 6.45, 7.607], [2.231, 5.227, 10.107], [8.523, 5.543, 8.586], [9.691, 9.027, 11.554], [10.264, 0.127, 6.407], [7.951, 1.215, 9.903], [1.434, 3.507, 11.97], [3.055, 7.82, 12.606], [4.258, 7.116, 17.128], [5.723, 7.905, 12.283], [9.132, 2.937, 6.071], [0.816, 5.0, 5.995], [6.099, 10.469, 8.218], [2.008, 7.852, 10.233], [6.217, 2.586, 6.342], [9.75, 4.507, 8.46], [10.084, 0.264, 16.987], [9.269, 3.171, 7.675], [0.504, 5.069, 7.593], [4.152, 6.164, 6.283], [0.719, 6.55, 5.43], [4.132, 9.247, 10.679], [3.755, 4.588, 6.514], [8.094, 2.183, 12.553], [2.544, 9.824, 8.588], [3.454, 4.271, 8.078], [0.555, 8.641, 12.322], [7.463, 6.754, 8.6], [6.031, 3.262, 12.301], [1.104, 5.986, 18.877], [3.888, 0.28, 6.594], [4.923, 3.544, 6.015], [3.205, 8.641, 9.489], [9.679, 10.195, 7.87], [3.792, 7.563, 20.856], [2.765, 2.408, 22.617], [0.039, 2.4, 22.812], [4.169, 7.649, 23.107], [2.797, 0.651, 24.568], [8.049, 0.652, 24.569], [10.411, 0.768, 15.113], [8.846, 10.154, 14.692], [0.033, 5.896, 22.816], [8.043, 4.151, 24.583], [1.531, 0.817, 20.173], [7.027, 0.626, 16.333], [1.217, 3.23, 17.418], [3.824, 5.71, 18.926], [9.416, 4.147, 23.108], [2.793, 4.148, 24.578], [0.358, 0.645, 24.627], [1.318, 3.989, 20.344], [2.756, 5.894, 22.62], [7.417, 5.952, 12.605], [8.006, 5.894, 22.622], [7.846, 5.631, 20.511], [8.016, 2.41, 22.622], [0.04, 9.395, 22.809], [3.725, 9.452, 19.021], [8.873, 9.4, 18.796], [1.507, 2.399, 24.2], [8.046, 7.647, 24.573], [1.266, 7.546, 20.897], [5.604, 7.654, 24.637], [5.272, 0.266, 19.413], [10.374, 0.408, 19.023], [8.865, 7.6, 20.933], [9.245, 4.194, 20.982], [4.169, 4.151, 23.107], [6.758, 2.402, 24.204], [5.285, 9.399, 22.816], [5.655, 4.422, 17.25], [9.334, 0.552, 20.912], [9.548, 4.753, 16.708], [6.009, 9.588, 17.716], [3.909, 4.145, 20.962], [3.421, 3.06, 18.65], [0.354, 7.648, 24.632], [5.328, 4.068, 19.246], [5.609, 0.651, 24.63], [9.421, 7.645, 23.105], [5.602, 4.151, 24.636], [7.908, 9.47, 20.574], [4.175, 0.652, 23.104], [2.794, 7.647, 24.575], [6.753, 5.9, 24.208], [5.29, 2.403, 22.815], [8.084, 2.524, 20.418], [5.282, 5.902, 22.821], [2.405, 9.275, 20.466], [2.763, 9.398, 22.619], [2.432, 5.864, 20.476], [7.536, 5.282, 17.357], [6.834, 8.593, 15.113], [1.506, 9.395, 24.2], [5.676, 2.025, 18.433], [8.015, 9.398, 22.62], [2.608, 2.499, 20.499], [0.352, 4.146, 24.634], [9.426, 0.647, 23.102], [6.756, 9.399, 24.202], [4.014, 0.8, 20.932], [6.116, 8.922, 20.121], [1.502, 5.895, 24.204], [6.569, 3.962, 20.91], [10.455, 4.268, 18.649], [8.4, 8.225, 12.101], [4.778, 0.286, 15.942], [2.433, 2.742, 11.432], [4.902, 7.704, 18.957], [6.37, 6.086, 19.176], [7.806, 5.65, 13.861], [3.688, 5.977, 17.489], [8.847, 4.802, 14.065], [7.188, 7.414, 15.612], [3.586, 0.99, 14.478], [0.973, 9.171, 18.999], [8.246, 9.557, 16.731], [7.589, 3.546, 15.971], [10.394, 7.525, 19.415], [7.696, 3.884, 18.836], [5.844, 2.54, 16.38], [5.849, 10.422, 16.659], [3.616, 2.62, 15.984], [6.906, 0.83, 20.47], [3.007, 5.041, 16.773], [9.058, 5.964, 18.876], [7.773, 7.383, 16.862], [3.561, 2.288, 12.13], [6.818, 2.444, 13.062], [10.018, 2.664, 14.983], [7.147, 6.147, 15.012], [9.688, 2.342, 19.065], [1.76, 0.483, 14.561], [6.265, 1.875, 14.172], [6.74, 10.311, 14.044]]}, "structure_after_r2SCAN": {"cell_angstrom": [10.5, 10.5, 30.0], "elements": "O Si O O Si O O O O O O O Si Si O O Si Si O O Si O O O O O O Si Si O Si Si O Si Si Si O Si O O O Si Si O O O O O Si Si O O Si Si O O O O O O Si O O O O Si O O O O Si O O O O Hf O O Hf O O O O O O O Hf O O O O O O Hf O O O O Hf O O O Hf Hf O O Hf Hf O O O O O O O O Hf O Hf O Hf Hf O Hf O Hf O Hf O Hf Hf O Hf O O Hf O Hf Hf O O Hf O Hf O O B Sc O B B O B Sc O Sc O Sc O Sc B O O O O O O B O O O O O Sc", "tags": "111010100010011100000100100111111011000101011111000100100001010010110010122222112211112221212122112212111122211111121222122221212111212122211211111111111111111111111111111111", "positions_angstrom": [[4.556, 4.063, 10.476], [1.61, 7.424, 11.743], [10.224, 4.267, 10.005], [10.174, 3.996, 5.363], [9.128, 3.33, 15.002], [6.128, 1.006, 5.84], [5.486, 1.613, 10.215], [4.032, 7.667, 8.464], [0.287, 7.834, 7.678], [8.171, 8.088, 8.028], [4.624, 9.587, 13.302], [9.475, 1.37, 5.754], [5.433, 10.312, 6.735], [3.207, 4.039, 9.589], [9.79, 8.535, 10.003], [9.508, -0.003, 11.693], [9.619, 8.668, 8.428], [2.504, 10.096, 6.996], [2.319, 4.42, 5.741], [2.261, 8.677, 6.194], [0.765, 8.012, 6.134], [6.955, 6.947, 10.101], [1.303, 0.606, 6.623], [10.314, 9.224, 5.523], [6.922, 10.13, 11.802], [5.412, 8.695, 6.417], [7.575, 3.194, 5.664], [2.875, 3.005, 16.803], [4.35, 8.45, 12.204], [2.505, 2.596, 9.957], [7.125, 7.057, 11.69], [8.05, 0.687, 11.432], [0.768, 6.017, 11.918], [4.936, 7.294, 7.16], [4.891, 2.685, 11.258], [0.919, 4.678, 11.02], [6.409, 2.52, 7.967], [6.594, 1.3, 9.028], [6.242, 6.45, 7.607], [2.192, 5.142, 10.125], [8.523, 5.543, 8.586], [9.647, 8.875, 11.572], [10.264, 0.127, 6.407], [7.974, 1.178, 9.862], [1.382, 3.351, 11.906], [3.02, 7.534, 12.535], [4.535, 6.549, 16.75], [5.693, 7.533, 12.243], [9.132, 2.937, 6.071], [0.816, 5.0, 5.995], [6.099, 10.469, 8.218], [1.941, 7.792, 10.188], [6.217, 2.586, 6.342], [9.75, 4.507, 8.46], [10.161, -0.242, 16.626], [9.269, 3.171, 7.675], [0.504, 5.069, 7.593], [4.152, 6.164, 6.283], [0.719, 6.55, 5.43], [4.109, 9.074, 10.704], [3.755, 4.588, 6.514], [7.868, 1.839, 12.585], [2.544, 9.824, 8.588], [3.454, 4.271, 8.078], [0.533, 8.509, 12.314], [7.463, 6.754, 8.6], [5.913, 3.119, 12.414], [1.207, 5.394, 18.522], [3.888, 0.28, 6.594], [4.923, 3.544, 6.015], [3.157, 8.594, 9.479], [9.679, 10.195, 7.87], [3.945, 6.988, 20.493], [2.914, 1.825, 22.231], [0.188, 1.817, 22.426], [4.318, 7.066, 22.721], [2.946, 0.068, 24.182], [8.198, 0.069, 24.182], [10.476, 0.237, 14.752], [8.907, 9.585, 14.385], [0.182, 5.313, 22.43], [8.192, 3.568, 24.197], [1.677, 0.26, 19.782], [7.053, 0.085, 15.876], [1.307, 2.742, 17.054], [3.942, 5.209, 18.556], [9.565, 3.564, 22.721], [2.942, 3.565, 24.192], [0.507, 0.062, 24.241], [1.445, 3.411, 19.984], [2.905, 5.311, 22.234], [7.521, 5.635, 12.342], [8.155, 5.311, 22.236], [8.016, 5.076, 20.134], [8.165, 1.827, 22.236], [0.189, 8.812, 22.422], [3.898, 8.866, 18.649], [9.033, 8.81, 18.418], [1.656, 1.816, 23.813], [8.195, 7.064, 24.186], [1.419, 6.993, 20.503], [5.753, 7.071, 24.251], [5.426, -0.292, 19.083], [10.512, -0.166, 18.653], [9.037, 7.021, 20.557], [9.392, 3.622, 20.583], [4.318, 3.568, 22.721], [6.907, 1.819, 23.818], [5.434, 8.816, 22.429], [5.755, 3.884, 16.933], [9.493, -0.051, 20.531], [9.61, 4.194, 16.316], [6.253, 9.086, 17.405], [4.051, 3.578, 20.587], [3.533, 2.551, 18.28], [0.503, 7.065, 24.246], [5.434, 3.543, 18.93], [5.758, 0.068, 24.244], [9.57, 7.062, 22.718], [5.751, 3.568, 24.25], [8.069, 8.882, 20.199], [4.324, 0.07, 22.717], [2.943, 7.064, 24.188], [6.902, 5.317, 23.821], [5.439, 1.82, 22.428], [8.194, 1.952, 20.018], [5.431, 5.319, 22.435], [2.564, 8.724, 20.078], [2.912, 8.815, 22.233], [2.546, 5.306, 20.1], [7.64, 4.755, 16.99], [6.837, 8.063, 14.806], [1.655, 8.812, 23.813], [5.862, 1.536, 18.211], [8.164, 8.815, 22.234], [2.724, 1.942, 20.124], [0.501, 3.563, 24.247], [9.575, 0.064, 22.716], [6.905, 8.816, 23.815], [4.137, 0.206, 20.558], [6.263, 8.346, 19.783], [1.651, 5.312, 23.817], [6.735, 3.396, 20.522], [10.506, 3.706, 18.293], [8.392, 7.999, 12.106], [4.725, -0.125, 16.003], [2.381, 2.602, 11.348], [5.07, 7.129, 18.634], [6.5, 5.509, 18.846], [7.883, 5.191, 13.564], [3.866, 5.464, 17.114], [8.91, 4.318, 13.703], [7.222, 6.903, 15.314], [3.681, 0.579, 14.361], [1.135, 8.618, 18.609], [8.324, 9.02, 16.395], [7.629, 2.99, 15.539], [10.543, 6.974, 19.006], [7.927, 3.356, 18.434], [5.883, 2.016, 16.107], [5.92, 9.933, 16.393], [3.715, 2.205, 15.66], [7.063, 0.229, 20.137], [3.108, 4.58, 16.421], [9.178, 5.451, 18.476], [7.844, 6.878, 16.545], [3.493, 2.121, 12.036], [6.586, 2.109, 13.045], [10.062, 2.122, 14.586], [7.218, 5.617, 14.735], [9.818, 1.754, 18.704], [1.851, 0.052, 14.289], [5.932, 1.349, 13.957], [6.806, 9.81, 13.764]]}, "run_times": ["melt and quench of 2 cells with the learned potential PET-MAD, 64 runs (174 atoms): 3,039 to 5,379 s each on 4 vCPUs (AMD EPYC).", "r²SCAN relaxation, 127 runs (174 atoms): 98 to 826 s each on 16 vCPUs (AMD EPYC, Intel Xeon).", "HSE06 single point, 4 runs (174 atoms): 584 to 919 s each on 16 vCPUs (AMD EPYC, Intel Xeon)."]}